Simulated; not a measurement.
{"formula": "C8H12CuN2O8S2", "space_group": "P2_1/c", "property": "refractive index and optical absorption", "method": {"name": "r²SCAN+rVV10 by independent particles, moved to HSE06's gap, without excitons, local fields, phonons or spin–orbit coupling", "program": "dft", "known_error": "We have no test on magnets, and in our tests on 54 other crystals with direct gaps over 1.2 eV, it missed the refractive index measured below the gap by 3% on average."}, "notes": ["The onsets share the error of HSE06's gap. In our tests on nine magnetic oxides of copper, HSE06's gap was always wider than the measured one, by 1.4 eV on average.", "The remaining notes are on the crystal's structure and ground state.", "r²SCAN binds monovalent Cu in oxides too weakly against divalent Cu and the metal, by about 0.1 eV for each Cu atom in our test against measurement. So it makes Cu₂O unstable against CuO and Cu, though the real one is stable.", "Without a U, the gap in r²SCAN+rVV10 of a compound with moments on an open d shell can be several times too narrow.", "r²SCAN+rVV10 can choose the wrong magnetic order, or give one to a crystal that really has none."], "caution": "Some of these results are doubtful; see the notes after them.", "values": {"refractive_index_at_long_wavelengths": 1.71, "electronic_permittivity": 2.92, "refractive_index_at_589_nm": 1.74, "refractive_index_at_589_nm_by_polarisation": {"at 24° from c": 1.59, "along b": 1.77, "at 30° from a": 1.84}, "birefringence_at_long_wavelengths": 0.233, "birefringence_at_589_nm": 0.248, "abbe_number": 38, "onset_of_direct_absorption_at_1_per_μm_eV": 4.4, "onset_above_band_gap_eV": 0.17, "onset_of_direct_absorption_at_10_per_μm_eV": 4.46, "direct_absorption_at_589_nm_per_μm": 0, "efficiency_of_an_ideal_solar_cell_0.5_μm_thick_by_direct_absorption_percent": 0.0}, "structure": {"cell": {"a": 9.788, "b": 7.46, "c": 8.846, "beta": 95.8}, "sites": [["N", "4e", 0.1373, 0.1911, 0.012], ["H", "4e", 0.1793, 0.5845, 0.8433], ["H", "4e", 0.2642, 0.6183, 0.3307], ["H", "4e", 0.317, 0.1192, 0.1518], ["H", "4e", 0.3937, 0.7313, 0.2982], ["H", "4e", 0.4136, 0.6462, 0.5678], ["H", "4e", 0.471, 0.04, 0.8365], ["Cu", "2a", 0, 0, 0], ["C", "4e", 0.0476, 0.6862, 0.1589], ["C", "4e", 0.0937, 0.1697, 0.4176], ["C", "4e", 0.1879, 0.0361, 0.4107], ["C", "4e", 0.2619, 0.2156, 0.077], ["O", "4e", 0.0938, 0.5752, 0.2562], ["O", "4e", 0.1152, 0.6792, 0.6161], ["O", "4e", 0.3607, 0.6421, 0.3684], ["O", "4e", 0.454, 0.6256, 0.6723], ["S", "4e", 0.3325, 0.0869, 0.5258]], "relaxed_in": "r²SCAN+rVV10", "starting_structure": "a measured one from the Crystallography Open Database"}, "ground_state": {"method": "r²SCAN+rVV10", "program": "dft", "energy_above_hull_meV_per_atom": 172, "magnetic_order": "ferromagnetic", "kind_of_order_is_decided_in_this_method": false}, "notes_on_the_results": {"notes": ["Every transition is moved up by 2.33 eV, which makes the least direct gap 4.40 eV, as in HSE06. The band gap in HSE06 is 4.23 eV, and without a phonon or the flip of a spin nothing is absorbed between the two.", "The transition across r²SCAN+rVV10's least direct gap, at Γ, is forbidden or nearly so: its Kane energy 2|p|²/m is under 0.01 eV. The first transition at that point whose mean Kane energy is 1 eV or more lies 2.27 eV higher. But absorption is strong just above that gap, so the transition across the least direct gap doesn't describe the edge.", "Some polarisation reaches 1 per μm at 4.40 eV, but from 4.64 to 5.12 eV none does, and only at 5.84 eV do they all. The first polarisation lies along b and the last at 6° from a, 90° apart. In between, the strongest absorption falls back to 0.00 per μm, at 4.79 eV.", "Up to 11 eV, the mean ε₂, smoothed by 0.1 eV, has peaks of 0.51 at 4.5 eV and 5.3 at 7.1 eV.", "The shift exceeds the gap that it corrects, so the strength of the absorption near the edge is uncertain. Where that absorption is strong, the index is uncertain too, even at long wavelengths. In a magnet one shift for all transitions is crude, and those within an ion's own shell, which colour many such crystals, are missing. Local fields would lower the index and the absorption most for light polarised perpendicular to its layers. In our tests on four layered semiconductors, that index less the one within the layers was 0.2 to 0.6 too high, so a large birefringence may be half the real one, and a small one many times too small or of the wrong sign.", "A weaker band lies below the main absorption, and the onset at 1 per μm may be either's.", "The remaining notes are on the crystal's structure and ground state.", "Its volume ends 7% smaller than in the measured structure from which it began. The calculation leaves out thermal and zero-point expansion.", "The magnetic order is undecided, since the lowest states are too close to rank with confidence."]}, "run_times": {"this_property": ["HSE06 single point with band energies (66 atoms, 12 k-points, bands at 7 k-points, spin-polarised): 67 s on 16 vCPUs (AMD EPYC).", "r²SCAN+rVV10 single point with independent-particle optics (66 atoms, 72 k-points, 291 bands, k·p interpolation between the k-points, spin-polarised): 3.7 min on 16 vCPUs (Intel Xeon).", "r²SCAN+rVV10 single point with independent-particle optics (66 atoms, 72 k-points, 1 k-point for the optics, 85 empty bands, spin-polarised): 2.8 min on 16 vCPUs (Intel Xeon).", "Together these used 2.0 vCPU-hours."]}}